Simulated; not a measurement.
{"formula": "RbTmZnTe3", "space_group": "Cmcm", "property": "relaxed structure and formation energy", "method": {"name": "r²SCAN+rVV10", "program": "our DFT code"}, "notes": ["A learned potential took the relaxation's first steps, and DFT finished it. No distortion of lower symmetry was looked for, except any that an order of spins or orbitals brings, so the crystal may be unstable against one.", "The values with spin–orbit coupling rest on a further run, with no atom moved. All the others leave it out. In our tests on six compounds, our DFT code and VASP differed by 0.01 eV per atom on average in the coupling's effect on the formation energy.", "The hull is built from a list of measured and predicted phases of these elements, in the same method. Most of those were relaxed by a learned potential and then loosely by DFT, which in a few left the potential's cell as it was.", "A label such as Te1 counts that element's sites, in the structure's order.", "The formation energy is relative to bcc Rb, hcp Tm (taken without spin, though weak 5d moments would lower that metal by about 25 meV per atom in r²SCAN with 4f frozen), hcp Zn and trigonal Te.", "Our list of phases has no other structure of this formula, so none was compared.", "Tm is calculated as trivalent, with its 4f electrons held in the core, so their moment and levels are left out. Its PAW file is pslibrary's, regenerated with an added f projector that was set by agreement with VASP.", "Holding 4f in the core leaves false steps in formation energy from one lanthanide to the next. The energy above the hull mostly cancels these steps. A frozen 4f shell overstates the lanthanides' contraction. In our r²SCAN tests against measured cells, insulators' volumes were typically 2% too large with Pr or Nd and 1 to 2% too small with Dy to Tm, against 0.5% too large with Y, La or Lu. Tm's empty 4f level may really lie below the conduction band, and narrow the gap.", "The gap in r²SCAN+rVV10 is typically 20 to 30% too narrow, by our tests.", "With spin–orbit coupling a gap in r²SCAN+rVV10 is usually too narrow, so it needn't be nearer the real one than the gap without.", "Its values with spin–orbit coupling are our DFT code's without it, plus the changes that VASP finds in r²SCAN, since our DFT code can't add it with our PAW files that hold 4f electrons in the core."], "values": {"formation_energy_eV_per_atom": -1.266, "energy_above_hull_meV_per_atom": 0, "band_gap_eV": 1.7, "gap_is_direct": true, "least_direct_gap_eV": 1.7, "density_g_per_cm3": 5.87, "volume_Å3_per_atom": 33.11, "magnetic_order_without_4f_moments": "none", "formation_energy_with_spin_orbit_eV_per_atom": -1.253, "band_gap_with_spin_orbit_eV": 1.47, "least_direct_gap_with_spin_orbit_eV": 1.47, "dimensions_of_bonding": 3, "is_polar": false, "nearest_neighbours_Å": {"Zn–Te": 2.63, "Tm–Te": 3.04, "Rb–Te": 3.65}, "neighbours": {"Rb": "8 Te (2 at 3.65, 4 at 3.69 and 2 at 4.02 Å) and 2 Zn at 4.03 Å", "Tm": "6 Te (4 at 3.04 and 2 at 3.05 Å) [TmTe₆ octahedron]", "Zn": "4 Te (2 at 2.63 and 2 at 2.72 Å) [ZnTe₄ tetrahedron, angles 106 to 115°]", "Te1": "2 Zn at 2.72 Å (106° apart), 2 Tm at 3.05 Å and 2 Rb at 3.65 Å", "Te2": "1 Zn at 2.63 Å, 2 Tm at 3.04 Å and 3 Rb (2 at 3.69 and 1 at 4.02 Å)"}, "shortest_distances_of_other_pairs_Å": {"Tm–Zn": 3.65}, "lowest_mixture_of_other_formulas": [{"formula": "RbTmTe2", "space_group": "P6_3/mmc", "share_of_atoms": 0.667, "formation_energy_eV_per_atom": -1.619, "structure_is_by_analogy": true}, {"formula": "ZnTe", "space_group": "F-43m", "share_of_atoms": 0.333, "formation_energy_eV_per_atom": -0.534, "structure_is_from": "the Materials Project"}], "energy_above_that_mixture_meV_per_atom": -9}, "structure": {"cell": {"a": 4.336, "b": 15.971, "c": 11.477}, "sites": [["Rb", "4c", 0, 0.2518, 0.25], ["Tm", "4a", 0, 0, 0], ["Zn", "4c", 0, 0.5389, 0.25], ["Te", "4c", 0, 0.9359, 0.25], ["Te", "8f", 0, 0.3729, 0.5567]], "relaxed_in": "r²SCAN+rVV10", "before_relaxation": {"source": "a calculated one from the Open Quantum Materials Database", "space_group": "Cmcm", "cell": {"a": 4.376, "b": 16.415, "c": 11.583}, "sites": [["Rb", "4c", 0, 0.2509, 0.25], ["Tm", "4a", 0, 0, 0], ["Zn", "4c", 0, 0.5366, 0.25], ["Te", "4c", 0, 0.9349, 0.25], ["Te", "8f", 0, 0.3759, 0.557]]}}, "notes_on_the_results": {"notes": ["Through its 6 Te, Tm shares edges with 2 Tm and 4 Zn, and corners with 2 Tm (Tm–Te–Tm 141°). Through its 4 Te, Zn shares edges with 4 Tm, and corners with 2 Zn (Zn–Te–Zn 106°). That count leaves out Rb.", "No moments survive from a start with parallel spins.", "The band gap is direct, at Γ.", "In VASP's r²SCAN, the gap with spin–orbit coupling is 1.48 eV, against 1.71 eV without it. Its band edges weren't searched for again with spin–orbit coupling, so its gap with that may be too wide."], "on_the_method": {"known_error": "On compounds with a large volume per atom in our tests, it missed measured formation enthalpies by 0.06 eV per atom and volumes by 1.7% on average. Its competing phases and elements may have used any of our builds. Put on one zero, their energies agreed within 0.13 meV per atom in nine of ten, but about one magnetic run in fifty ended in another state."}}, "run_times": {"relaxation_and_ground_state": ["The learned potential PET-OMat, first guess at the structure, which DFT may not use (12 atoms): 7 s on 4 vCPUs (Intel Xeon).", "Our DFT code, r²SCAN+rVV10 single point, 2 runs (12 atoms): 25 s (24 k-points, spin-polarised) and 44 s (120 k-points) on 4 vCPUs (Intel Xeon).", "Our DFT code, r²SCAN+rVV10 relaxation (12 atoms, 24 k-points, 6 steps): 44 s on 4 vCPUs (Intel Xeon).", "Our DFT code, r²SCAN+rVV10 single point with band energies (12 atoms, 24 k-points, bands at 49 k-points): 47 s on 16 vCPUs (Intel Xeon).", "Our DFT code, r²SCAN+rVV10 single point with band energies (12 atoms, 24 k-points, bands at 8 k-points): 26 s on 4 vCPUs (Intel Xeon)."]}}